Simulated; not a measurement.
{"material": "In(101) on SrHfO₃(001) (orthorhombic perovskite structure)", "family": "metal films on oxides and halides", "design": {"metal": "In(101)", "substrate": "SrHfO3(001)"}, "interface": "In(101) on SrHfO₃(001) (orthorhombic perovskite structure)", "metal_structure": "body-centred tetragonal", "model": "A clean film on a clean face, at 0 K. It is strained to a common cell with at least six of its atoms to a layer, and never to a smaller one or a multiple of that, even where the two lattices match, so it usually meets the face at many different sites. The work of adhesion is the work to part them, or twice the metal's surface energy if that is less. The contact angle follows from it by the Young–Dupré equation.", "method": "r²SCAN+rVV10 with PAW at 450 eV, in the DFT code. The learned potential PET-MAD searched for the face's reconstruction and the film's placing, and DFT relaxed the lowest that it found, with the ceramic's lower half held and the film's outer layers rigid. There is no dipole correction. Each material's crystal and surface energy, and an insulator's band edges, were calculated once beforehand, and aren't among this design's timed runs.", "check_against_measurements": {"summary": "The work of adhesion was compared with published wetting, mostly read at second hand (Harding 1970, Ogino 1973, Li 1992, Gladkikh 2015, and others). Nearly all is of liquid drops, whose works were divided by 0.78, the median ratio of the liquids' measured tensions to the calculated surface energies. On 46 pairs, changes were 0.73 J/m² off, against 0.84 for predicting none, but changes of substrate alone were no better than predicting none, and Fe, Co and Ni on silica came out about 1 J/m² too low. So the least change is supported only for a change of metal. A single contact angle, fitted to all pairs, does better, at 0.60. Pairs that reacted in the laboratory were left out, though some are allowed here, such as Ti on MgO. The angle was not scored, and the height and the barrier are unchecked. Three pairs that were found later, on Y₂O₃ and BaTiO₃, were missed by 0.4 to 0.6 J/m², and leave those figures nearly as they are. Only 16 of the listed crystals were compared, so the rest are unchecked, as are films of Sb, Bi and compounds.", "properties": {"work of adhesion": {"bar": "missed, with an error in a change of 0.73 J/m² where at most 0.45 was allowed, and 73% of signs right where 80% were needed", "least_change_taken_as_resolved": "0.8 J/m²"}}, "failed": {"a work of adhesion's change between two substrates": "an error in a change of 0.68 J/m², against a bar of 0.45 and 0.60 for predicting no change"}}, "caution": "Some of these results are doubtful; see the notes after them.", "work_of_adhesion_J_per_m2": 0.79, "work_to_part_J_per_m2": 0.79, "work_to_part_before_sides_relax_J_per_m2": 1.02, "work_to_part_by_PET_MAD_J_per_m2": 0.49, "given_back_as_sides_relax_J_per_m2": {"film": 0.11, "ceramic": 0.12}, "contact_angle_degrees": 59, "metal_surface_energy_J_per_m2": 0.52, "ceramic_surface_energy_mean_of_both_faces_J_per_m2": 1.63, "first_layer_above_highest_ceramic_atom_angstrom": 2.35, "first_layer_to_nearest_ceramic_atom": {"In–O": {"least_angstrom": 2.22, "mean_angstrom": 3.07, "film_atoms": 10, "film_atoms_near_the_least": 4, "near_means_within_angstrom": 0.35}, "In–Sr": {"least_angstrom": 3.64, "mean_angstrom": 3.75, "film_atoms": 10, "film_atoms_near_the_least": 9, "near_means_within_angstrom": 0.35}, "In–Hf": {"least_angstrom": 3.57, "mean_angstrom": 3.92, "film_atoms": 10, "film_atoms_near_the_least": 8, "near_means_within_angstrom": 0.35}}, "in_the_top_angstrom_of_a_cell_of_the_bare_face": "4 O, 2 Sr and 2 Hf", "area_angstrom2": 94.1, "film_principal_strains": [0.0085, -0.0176], "angle_as_laid_between_film_shortest_in_plane_bond_and_face_shortest_repeat_degrees": 90.0, "k_mesh": [5, 2, 1], "electron_barrier_with_HSE06_edges_eV": 1.86, "ceramic_HSE06_gap_on_its_mesh_eV": 5.88, "barrier_range_over_the_middle_atoms_eV": 0.33, "barrier_definition": "The bulk's HSE06 conduction edge, lined up on the electrostatic potential at the slab's middle atoms, less the slab's r²SCAN+rVV10 Fermi level. The range is the span of those atoms' line-ups. That span is between single sites of a thin, relaxed slab, and isn't the mean's error. In 173 test designs the innermost atoms alone moved the mean by at most about 0.25 eV.", "bulk_HSE06_and_r2SCAN_edges_seconds_on_16_CPUs": 79, "crystals": ["SrHfO₃ is indexed in Pnma, with a = 5.781 Å, b = 8.139 Å, c = 5.754 Å, as DFT relaxed it. It started from the Materials Project's entry mp-3378, which PET-MAD relaxed first."], "structure_relaxed_by_PET_MAD": {"cell_angstrom": [[5.781, 0.0, 0.0], [0.0, 16.279, 0.0], [0.0, 0.0, 32.294]], "elements": ["O", "O", "O", "O", "O", "O", "Sr", "Sr", "Hf", "Hf", "Hf", "Hf", "Sr", "Sr", "O", "O", "O", "O", "O", "O", "O", "O", "O", "O", "O", "O", "Sr", "Sr", "Hf", "Hf", "Hf", "Hf", "Sr", "Sr", "O", "O", "O", "O", "O", "O", "O", "O", "O", "O", "O", "O", "Sr", "Sr", "Hf", "Hf", "Hf", "Hf", "Sr", "Sr", "O", "O", "O", "O", "O", "O", "O", "O", "O", "O", "O", "O", "Sr", "Sr", "Hf", "Hf", "Hf", "Hf", "Sr", "Sr", "O", "O", "O", "O", "O", "O", "In", "In", "In", "In", "In", "In", "In", "In", "In", "In", "In", "In", "In", "In", "In", "In", "In", "In", "In", "In", "In", "In", "In", "In", "In", "In", "In", "In", "In", "In", "In", "In", "In", "In", "In", "In", "In", "In", "In", "In"], "positions_angstrom": [[3.882, 8.093, 5.5], [3.882, 16.233, 5.5], [3.882, 4.115, 5.5], [3.882, 12.255, 5.5], [0.201, 2.034, 6.038], [0.201, 10.174, 6.038], [2.731, 6.104, 6.349], [2.731, 14.244, 6.349], [5.54, 0.048, 6.476], [5.54, 8.187, 6.476], [5.539, 4.021, 6.476], [5.539, 12.161, 6.476], [2.749, 2.035, 6.189], [2.749, 10.174, 6.189], [0.145, 6.104, 6.472], [0.145, 14.243, 6.472], [1.655, 3.899, 7.608], [1.655, 12.039, 7.608], [1.655, 0.17, 7.608], [1.655, 8.309, 7.608], [4.643, 0.25, 8.194], [4.643, 8.389, 8.194], [4.643, 3.819, 8.194], [4.643, 11.958, 8.194], [3.046, 6.104, 8.876], [3.046, 14.244, 8.876], [0.161, 2.034, 9.342], [0.161, 10.174, 9.342], [2.835, 16.262, 9.261], [2.835, 8.123, 9.261], [2.835, 4.086, 9.261], [2.835, 12.225, 9.261], [5.63, 6.104, 9.324], [5.63, 14.243, 9.324], [2.79, 2.035, 9.632], [2.79, 10.174, 9.632], [1.257, 4.371, 10.546], [1.257, 12.51, 10.546], [1.257, 7.838, 10.546], [1.257, 15.977, 10.546], [4.135, 7.892, 10.987], [4.136, 16.028, 10.995], [4.136, 4.316, 10.994], [4.135, 12.454, 10.991], [5.738, 2.034, 11.874], [5.729, 10.174, 11.858], [2.725, 6.109, 12.112], [2.725, 14.24, 12.115], [5.751, 16.268, 12.224], [5.747, 8.134, 12.218], [5.75, 4.077, 12.22], [5.747, 12.215, 12.221], [3.024, 2.03, 12.098], [3.037, 10.176, 12.085], [0.132, 6.111, 12.584], [0.133, 14.236, 12.588], [1.813, 3.882, 13.267], [1.794, 11.965, 13.302], [1.813, 0.179, 13.273], [1.793, 8.381, 13.299], [4.677, 0.179, 13.979], [4.634, 8.346, 13.95], [4.68, 3.887, 13.979], [4.638, 11.997, 13.952], [3.063, 6.113, 14.807], [3.068, 14.233, 14.821], [5.701, 2.033, 15.476], [5.693, 10.174, 15.41], [2.783, 0.034, 14.956], [2.771, 8.164, 14.968], [2.786, 4.033, 14.944], [2.774, 12.183, 14.97], [5.638, 6.086, 15.109], [5.642, 14.264, 15.125], [3.014, 2.034, 15.274], [3.066, 10.171, 15.452], [1.146, 4.179, 16.073], [1.098, 12.325, 16.042], [1.088, 8.024, 16.033], [1.144, 16.169, 16.08], [6.908, 7.598, 18.199], [9.778, 6.691, 18.415], [5.669, 10.15, 19.224], [8.7, 10.14, 18.305], [4.068, 13.57, 18.48], [6.969, 12.726, 18.219], [4.19, 16.764, 18.507], [7.094, 15.861, 18.28], [7.129, 4.512, 18.246], [10.019, 19.826, 18.542], [3.803, 5.397, 21.208], [6.663, 4.047, 21.283], [3.835, 8.558, 21.191], [6.729, 7.344, 21.386], [4.244, 12.14, 21.286], [7.292, 10.732, 21.598], [3.964, 15.275, 21.21], [6.947, 13.967, 21.4], [3.683, 18.468, 21.221], [6.645, 17.14, 21.22], [6.36, 6.061, 24.095], [9.251, 4.433, 24.095], [6.36, 9.317, 24.095], [9.251, 7.689, 24.095], [6.36, 12.573, 24.095], [9.251, 10.945, 24.095], [6.36, 15.828, 24.095], [9.251, 14.2, 24.095], [6.36, 19.084, 24.095], [9.251, 17.456, 24.095], [5.21, 7.689, 26.794], [8.1, 6.061, 26.794], [5.21, 10.945, 26.794], [8.1, 9.317, 26.794], [5.21, 14.2, 26.794], [8.1, 12.573, 26.794], [5.21, 17.456, 26.794], [8.1, 15.828, 26.794], [5.21, 4.433, 26.794], [8.1, 19.084, 26.794]]}, "structure_relaxed_by_DFT": {"cell_angstrom": [[5.781, 0.0, 0.0], [0.0, 16.279, 0.0], [0.0, 0.0, 32.294]], "elements": ["O", "O", "O", "O", "O", "O", "Sr", "Sr", "Hf", "Hf", "Hf", "Hf", "Sr", "Sr", "O", "O", "O", "O", "O", "O", "O", "O", "O", "O", "O", "O", "Sr", "Sr", "Hf", "Hf", "Hf", "Hf", "Sr", "Sr", "O", "O", "O", "O", "O", "O", "O", "O", "O", "O", "O", "O", "Sr", "Sr", "Hf", "Hf", "Hf", "Hf", "Sr", "Sr", "O", "O", "O", "O", "O", "O", "O", "O", "O", "O", "O", "O", "Sr", "Sr", "Hf", "Hf", "Hf", "Hf", "Sr", "Sr", "O", "O", "O", "O", "O", "O", "In", "In", "In", "In", "In", "In", "In", "In", "In", "In", "In", "In", "In", "In", "In", "In", "In", "In", "In", "In", "In", "In", "In", "In", "In", "In", "In", "In", "In", "In", "In", "In", "In", "In", "In", "In", "In", "In", "In", "In"], "positions_angstrom": [[3.882, 8.093, 5.5], [3.882, 16.233, 5.5], [3.882, 4.115, 5.5], [3.882, 12.255, 5.5], [0.201, 2.034, 6.038], [0.201, 10.174, 6.038], [2.731, 6.104, 6.349], [2.731, 14.244, 6.349], [5.54, 0.048, 6.476], [5.54, 8.187, 6.476], [5.539, 4.021, 6.476], [5.539, 12.161, 6.476], [2.749, 2.035, 6.189], [2.749, 10.174, 6.189], [0.145, 6.104, 6.472], [0.145, 14.243, 6.472], [1.655, 3.899, 7.608], [1.655, 12.039, 7.608], [1.655, 0.17, 7.608], [1.655, 8.309, 7.608], [4.643, 0.25, 8.194], [4.643, 8.389, 8.194], [4.643, 3.819, 8.194], [4.643, 11.958, 8.194], [3.046, 6.104, 8.876], [3.046, 14.244, 8.876], [0.161, 2.034, 9.342], [0.161, 10.174, 9.342], [2.835, 16.262, 9.261], [2.835, 8.123, 9.261], [2.835, 4.086, 9.261], [2.835, 12.225, 9.261], [5.63, 6.104, 9.324], [5.63, 14.243, 9.324], [2.79, 2.035, 9.632], [2.79, 10.174, 9.632], [1.257, 4.371, 10.546], [1.257, 12.51, 10.546], [1.257, 7.838, 10.546], [1.257, 15.977, 10.546], [4.133, 7.888, 10.955], [4.137, 16.02, 10.954], [4.136, 4.334, 10.954], [4.133, 12.463, 10.956], [5.721, 2.038, 11.846], [5.707, 10.176, 11.808], [2.721, 6.113, 12.114], [2.724, 14.244, 12.12], [5.747, 16.269, 12.212], [5.74, 8.146, 12.212], [5.744, 4.083, 12.209], [5.743, 12.21, 12.214], [3.037, 2.032, 12.148], [3.058, 10.178, 12.102], [0.103, 6.12, 12.554], [0.103, 14.234, 12.556], [1.791, 3.908, 13.247], [1.781, 11.969, 13.268], [1.79, 0.171, 13.254], [1.779, 8.384, 13.267], [4.646, 0.189, 13.926], [4.616, 8.373, 13.919], [4.647, 3.895, 13.93], [4.622, 11.982, 13.921], [3.035, 6.132, 14.76], [3.037, 14.228, 14.75], [5.682, 2.033, 15.401], [5.64, 10.187, 15.469], [2.756, 0.022, 14.955], [2.739, 8.178, 14.948], [2.752, 4.056, 14.941], [2.745, 12.183, 14.948], [5.602, 6.101, 15.069], [5.605, 14.264, 15.082], [2.949, 2.043, 15.154], [3.039, 10.178, 15.408], [1.095, 4.197, 16.016], [1.07, 12.324, 16.0], [1.054, 8.046, 15.993], [1.1, 16.164, 16.023], [6.804, 7.599, 18.174], [9.664, 6.638, 18.303], [5.634, 10.195, 19.24], [8.633, 10.145, 18.411], [4.017, 13.537, 18.319], [6.928, 12.764, 18.189], [4.078, 16.698, 18.248], [6.972, 15.885, 18.249], [6.958, 4.488, 18.22], [9.855, 19.765, 18.354], [3.705, 5.271, 21.069], [6.596, 4.04, 21.289], [3.761, 8.415, 21.121], [6.641, 7.272, 21.35], [4.265, 12.227, 21.242], [7.334, 10.728, 21.581], [3.98, 15.286, 21.018], [6.965, 14.026, 21.405], [3.725, 18.401, 21.094], [6.664, 17.168, 21.185], [6.382, 6.057, 24.084], [9.272, 4.429, 24.084], [6.382, 9.313, 24.084], [9.272, 7.685, 24.084], [6.382, 12.568, 24.084], [9.272, 10.941, 24.084], [6.382, 15.824, 24.084], [9.272, 14.196, 24.084], [6.382, 19.08, 24.084], [9.272, 17.452, 24.084], [5.231, 7.685, 26.783], [8.122, 6.057, 26.783], [5.231, 10.941, 26.783], [8.122, 9.313, 26.783], [5.231, 14.196, 26.783], [8.122, 12.568, 26.783], [5.231, 17.452, 26.783], [8.122, 15.824, 26.783], [5.231, 4.429, 26.783], [8.122, 19.08, 26.783]]}, "notes_on_the_results": {"warnings": ["The first layer's atoms have moved sideways against one another by 1.4 Å in rms, so that layer has turned or rearranged under the rest of the film, and the results are for that structure. In PET-MAD this placing takes 0.49 J/m² to part, against a median of 0.47 for all 16."]}, "run_times": ["search of a film's placings with PET-MAD (120 atoms): 124 s on 16 vCPUs (AMD EPYC).", "r²SCAN+rVV10 relaxation of a slab, 5 runs (40 to 120 atoms): 93 to 615 s each on 16 vCPUs (AMD EPYC, Intel Xeon).", "r²SCAN+rVV10 levels of a slab (120 atoms): 162 s on 16 vCPUs (AMD EPYC)."]}